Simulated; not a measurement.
{"formula": "C4H4ClN3", "space_group": "P2_1/c", "property": "effective masses", "method": {"name": "r²SCAN+rVV10 without spin–orbit coupling or phonons, as the bare bands' conductivity masses, averaged over each edge's carriers at 300 K", "program": "The DFT code and BoltzTraP2 26.3.1"}, "notes": ["A carrier's mass is the harmonic mean over directions.", "The distance to the next band is the least at one k-point, among the states within 0.1 eV of the edge.", "Coordinates of k are in the reciprocal axes of the conventional cell.", "The remaining notes are on the crystal's structure and ground state.", "In a crystal of molecules, the gap in r²SCAN+rVV10 was typically 35 to 45% narrower than by G₀W₀ in our tests."], "caution": "The crystal's structure or ground state is in some doubt; see the notes after the results.", "values": {"electron_mass_mₑ": 4.6, "electron_masses_by_direction_mₑ": {"at 5° from c": 2.6, "along b": 5.1, "at 5° from the normal to the bc plane": 13}, "electron_density_of_states_mass_mₑ": 5.0, "effective_density_of_conduction_states_at_300_K_per_cm3": 2.8e+20, "conduction_bottom_at": "zone-boundary point k = (0.5, 0, 0)", "distance_to_the_next_conduction_band_eV": 0.04, "hole_mass_mₑ": 12, "hole_masses_by_direction_mₑ": {"at 14° from a": 5.9, "at 14° from the normal to the ab plane": 23, "along b": 27}, "hole_density_of_states_mass_mₑ": 14, "effective_density_of_valence_states_at_300_K_per_cm3": 1.3e+21, "valence_top_at": "near k = (0.5, 0.25, 0)", "distance_to_the_next_valence_band_eV": 0.0}, "structure": {"cell": {"a": 7.057, "b": 6.555, "c": 10.996, "beta": 104.2}, "sites": [["C", "4e", 0.1772, 0.2181, 0.1331], ["C", "4e", 0.269, 0.1274, 0.7177], ["C", "4e", 0.2817, 0.5615, 0.0383], ["C", "4e", 0.3228, 0.5484, 0.1692], ["H", "4e", 0.0373, 0.5576, 0.6148], ["H", "4e", 0.1341, 0.0298, 0.2695], ["H", "4e", 0.2926, 0.151, 0.8179], ["H", "4e", 0.3906, 0.6744, 0.2274], ["N", "4e", 0.1263, 0.0395, 0.176], ["N", "4e", 0.1398, 0.2454, 0.0079], ["N", "4e", 0.1932, 0.0811, 0.4619], ["Cl", "4e", 0.3461, 0.7187, 0.4704]], "relaxed_in": "r²SCAN+rVV10", "starting_structure": "a measured one from the Crystallography Open Database"}, "ground_state": {"method": "r²SCAN+rVV10", "program": "dft", "energy_above_hull_meV_per_atom": 341, "magnetic_order": "none"}, "notes_on_the_results": {"notes": ["The valence band comes within 0.02 eV of its top at the zone-boundary point k = (0.5, 0, 0) too.", "The remaining notes are on the crystal's structure and ground state.", "Its volume ends 8% smaller and its cell's a ends 6% shorter than in the measured structure from which it began. The calculation leaves out thermal and zero-point expansion.", "Another structure of this formula, a measured one (COD 2233704) in space group P2_1/c too, made of separate C₄H₄N₃Cl molecules whose atoms are bonded differently, lies 94 meV per atom below the crystal."], "on_the_method": {"known_error": "We have no test on crystals of molecules or on bands as narrow as its electrons' and holes', whose masses depend strongly on the functional, and whose real carriers often hop as small polarons."}}, "run_times": {"this_property": ["r²SCAN+rVV10 single point with band energies, 7 runs (48 atoms, 24 k-points): from 7 s (bands at 39 k-points) to 52 s (bands at 320 k-points) on 16 vCPUs, summing to 2.9 min.", "BoltzTraP2, band interpolation and Boltzmann transport (48 atoms, 8 bands, 550 irreducible k-points): 14 s on 4 vCPUs (Intel Xeon).", "Together these used 47 vCPU-minutes."]}}